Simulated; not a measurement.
{"formula": "Ag4IBr3", "space_group": "I-42m", "property": "electric field gradients and quadrupole couplings", "method": {"name": "r²SCAN+rVV10", "program": "dft", "known_error": "In our tests on 74 crystals, 83 quadrupole couplings of various elements lay typically 10% from the measured ones, and within 25% four times in five, though small ones can be far off."}, "notes": ["The gradients are for atoms at rest. Vzz is the tensor's principal value of largest size. A coupling is the size of eQVzz/h, for the isotope's tabulated quadrupole moment Q (Stone, IAEA, INDC(NDS)-0833, 2021). A site's number counts its element's sites in the structure's order.", "Spin–orbit coupling is left out, which can move the gradients at and beside I. In our tests it moved some heavy elements' by next to nothing, and Bi's in Bi₂Se₃ by over half.", "The remaining notes are on the crystal's structure and ground state.", "r²SCAN+rVV10 puts Cu's and Ag's filled d levels too high, so such a compound's gap is typically 1 to 2 eV too narrow, and can close.", "With spin–orbit coupling a gap in r²SCAN+rVV10 is usually too narrow, so it needn't be nearer the real one than the gap without."], "values": {"sites": {"Ag": {"Vzz_1e21_V_per_m2": 0.23, "asymmetry": 0.74}, "I": {"Vzz_1e21_V_per_m2": 0.59, "asymmetry": 0.0, "isotope": "127I", "quadrupole_coupling_size_MHz": 9.83, "highest_NQR_line_MHz": 2.95}, "Br1": {"Vzz_1e21_V_per_m2": 3.91, "asymmetry": 0.0, "Vzz_axis": "along c", "isotope": "79Br", "quadrupole_coupling_size_MHz": 29.2, "highest_NQR_line_MHz": 14.6}, "Br2": {"Vzz_1e21_V_per_m2": -1.68, "asymmetry": 0.0, "Vzz_axis": "along c", "isotope": "79Br", "quadrupole_coupling_size_MHz": 12.5, "highest_NQR_line_MHz": 6.26}}}, "structure": {"cell": {"a": 6.259, "c": 12.586}, "sites": [["Ag", "8i", 0.2421, 0.2421, 0.3715], ["I", "2a", 0, 0, 0], ["Br", "2b", 0, 0, 0.5], ["Br", "4d", 0, 0.5, 0.25]], "relaxed_in": "r²SCAN+rVV10", "starting_structure": "a calculated one from the Open Quantum Materials Database"}, "ground_state": {"method": "r²SCAN+rVV10", "program": "dft", "energy_above_hull_meV_per_atom": 63, "magnetic_order": "none"}, "notes_on_the_results": {"notes": ["By Löwdin's projections, Br1's p orbital along the axis of Vzz holds 1.84 electrons, and the two across it 1.86 each on average; Br2's p orbital along the axis of Vzz holds 1.86 electrons, and the two across it 1.85 each on average. These counts move charge from anions to cations, so they compare only between sites with like neighbours, and to about 0.03 electron. In our tests an imbalance of under 0.2 electron followed the gradient poorly."]}, "run_times": {"this_property": ["r²SCAN+rVV10 single point with electric field gradients (8 atoms, 147 k-points): 27 s on 4 vCPUs (Intel Xeon).", "r²SCAN+rVV10 single point (8 atoms, 147 k-points): 27 s on 4 vCPUs (Intel Xeon).", "Together these used 3.6 vCPU-minutes."]}}